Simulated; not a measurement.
{"formula": "La5GeS4", "space_group": "I4/m", "property": "optical response and colour of a metal", "method": {"name": "r²SCAN+rVV10", "program": "dft", "known_error": "In our tests on 21 metals, its reflectance near 633 nm missed the measured one by 4 percentage points in the median, but by 19 to 28 in copper, TiN and AuAl₂, and in an earlier test by 38 in VN."}, "notes": ["The spectrum is that of independent particles, without local fields or spin–orbit coupling. The free electrons' damping isn't calculated, but taken as 0.1 eV. The transitions between bands are smeared by 0.1 eV, and their lifetimes, which would smooth peaks and dips, are left out.", "A reflectance is a flat surface's at normal incidence, and the colour is that of its mirror reflection in daylight. They and ε are means over polarisations. The film is free-standing and has that mean ε, and the sunlight is AM1.5G. The sphere is far smaller than the wavelength, and a value for a range is a mean over photon energy.", "r²SCAN+rVV10 misplaces the f levels of La, so the transitions from or to them are unreliable.", "The lowest plasmon is taken as the first energy at which ε₁ rises through zero with an ε₂ under 2, or under 5 if that zero is sharp. The strongest peak of energy loss can lie far higher. Over 8 eV ε₁ often grazes zero, so the plasmon can be many eV wide, and another zero could have counted. Its energy hasn't been tested against measurement."], "structure": {"cell": {"a": 9.42, "c": 5.946}, "sites": [["La", "2a", 0, 0, 0], ["La", "8h", 0.1987, 0.399, 0], ["Ge", "2b", 0, 0, 0.5], ["S", "8h", 0.1018, 0.699, 0]], "relaxed_in": "r²SCAN+rVV10", "starting_structure": "a calculated one from the Alexandria database"}, "values": {"unscreened_plasma_energy_of_free_electrons_eV": 4.22, "least_unscreened_plasma_energy_over_polarisations_eV": 4.03, "polarisation_of_plasmon_and_onset": "along c", "lowest_plasmon_eV": 11.99, "interband_onset_eV": null, "reflectance_percent": {"450 nm": 25, "550 nm": 24, "633 nm": 29, "650 nm": 30}, "permittivity_at_633_nm": {"ε1": 1.3, "ε2": 5.8}, "interband_ε2": {"0.5 eV": 19, "0.75 eV": 6.0, "1 eV": 2.8, "1.25 eV": 2.3, "1.5 eV": 4.0, "2 eV": 5.4, "3 eV": 4.7, "5 eV": 4.6}, "colour_CIELAB": {"L*": 57, "a*": 4, "b*": 1, "C*": 5}, "sunlight_absorbed_by_an_opaque_piece_percent": 56, "daylight_through_a_10_nm_film_percent": 60, "width_of_hyperbolic_range_eV": 0.0, "absorption_of_a_small_sphere_in_water_um2_per_um3": {"400 to 700 nm": 21, "700 to 1350 nm": 20}, "mean_interband_ε2_from_800_to_2500_nm": 5.1}, "ground_state": {"method": "r²SCAN+rVV10", "program": "dft", "energy_above_hull_meV_per_atom": 1, "magnetic_order": "none"}, "notes_on_the_results": {"notes": ["The free electrons' plasma energy is 4.22 eV (4.0 across c and 4.6 along c). The plasmon is given for light polarised along c, where the crystal conducts best. That polarisation's ε₁ first rises through zero at 1.41 eV, but with an ε₂ of 5.5 that is too damped to count as a plasmon. The lowest zero that is sharp, or has little loss, is the plasmon at 11.99 eV.", "Up to 8 eV, the mean ε₂ of the transitions between bands has local peaks of 5.9 at 1.8 eV and 9.5 at 5.8 eV. For light polarised along c, the ε₂ of the transitions between bands is already over 1 at 0.3 eV, the lowest energy that is looked at, so no onset is given. A clear window, in which it stays under 1 just above the plasmon, is looked for only where the plasmon lies under 5 eV.", "At 633 nm, depending on the polarisation, it reflects 26% across c and 35% along c, a contrast of 8 points by the unrounded values.", "Between 0.5 and 5 eV, a small sphere of it in water absorbs with its most prominent peak at 1.32 eV, where its cross-section for each volume is 40 μm² per μm³ and ε is −3.7 + 3.0i for the polarisation that absorbs most. The sphere's plasmon needs ε₁ near −3.5 and a small ε₂.", "From 7.79 eV to 7.97 eV, ε₁ is negative for one polarisation and positive for another, and that is the widest of several such stretches. But to count as hyperbolic it has to be larger in size than ε₂ in both, and no such range is 0.05 eV wide. Within that stretch it comes nearest at 7.90 eV, where ε is −0.35 + 6.4i across c and 0.42 + 6.9i along c."]}, "run_times": {"this_property": ["r²SCAN+rVV10 single point with independent-particle optics (10 atoms, 256 k-points, 133 empty bands, k·p interpolation between the k-points): 59 min on 4 vCPUs (AMD EPYC)."]}}